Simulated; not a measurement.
{"formula": "MnS2", "space_group": "Pa-3", "property": "the elastic constants, and the bulk, shear and Young's moduli, in HSE06", "method": {"name": "small strains in HSE06, starting from the crystal as relaxed in HSE06", "program": "dft", "run_in": "HSE06", "as_run": ["The DFT code strained the relaxed crystal in HSE06. Its stresses aren't corrected for its coarse k-mesh, since we make no such correction for a magnetic insulator."], "in_general": "The crystal is relaxed in HSE06, with D3 dispersion if its ground state is in HSE06+D3 or has layers, chains or molecules, and strained slightly along each independent direction, in its magnetic order. Each cell's atoms are relaxed on a coarse k-mesh, and r²SCAN's change of stress on a fine one corrects for that, except in magnetic, correlated or nearly gapless insulators. The moduli are Hill's means at 0 K. The DFT code relaxes the crystal and each strained cell's atoms, and gives the stresses. Our own scripts combine them and fit the constants."}, "notes": ["The DFT code strained the relaxed crystal in HSE06. Its stresses aren't corrected for its coarse k-mesh, since we make no such correction for a magnetic insulator."], "structure": {"cell": {"a": 6.106}, "sites": [["Mn", "4a", 0, 0, 0], ["S", "8c", 0.4017, 0.4017, 0.4017]], "relaxed_in": "HSE06", "starting_structure": "a measured one from the Crystallography Open Database"}, "values": {"bulk_modulus_in_HSE06_in_GPa": 66, "shear_modulus_in_HSE06_in_GPa": 37, "Young's_modulus_in_HSE06_in_GPa": 93}, "notes_on_the_results": {"notes": ["Elastic constants in GPa (atoms relaxed under strains of about 1%, averaged over magnetic domains): C₁₁ = 118, C₁₂ = 40.2, C₄₄ = 35.4.", "A polycrystal, by Hill's mean: bulk modulus 66.0 GPa, shear modulus 36.7 GPa, Young's modulus 92.8 GPa, Poisson's ratio 0.27."]}, "run_times": {"this_calculation": ["HSE06 relaxation in a fixed cell for the elastic constants, 7 runs (24 atoms, 18 k-points, spin-polarised): from 9.9 min (4 steps) to 39 min (6 steps) on 16 vCPUs, summing to 2.5 h."]}}